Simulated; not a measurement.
{"subject": "Diffusion of Bi along the Σ11 (113)[1-10] symmetric tilt boundary of Cu (fcc)", "series": ["Solutes and the host's own atoms diffusing along the Σ11 (113)[1-10] symmetric tilt boundary of Cu (fcc), in which the moving element changes", "Diffusion of Bi along grain boundaries of Cu (fcc), in which the boundary changes", "Diffusion of Bi along the Σ11 (113)[1-10] symmetric tilt boundary of metals, in which the host changes"], "method": "Plane-wave PAW r²SCAN, at a cutoff of 450 eV, with no spin–orbit coupling, zero-point energy, tunnelling or entropy. The periodic cell has 176 sites and one defect, 9.8 Å from its images. Its size is fixed, as are the atoms at its second boundary, 12.0 Å away. The perfect crystal's cell has 108 sites, and meshes that are about as dense. A learned potential proposed the defect's forms and the hops between them, some of several atoms at once, within about 4.5 Å of the boundary. An optimiser of ours then relaxed on r²SCAN's forces the forms that might be lowest, and the forms and saddles of the lowest routes, aiming at 0.03 eV/Å, on 4 k-points and with a Gaussian smearing of 0.25 eV. Those runs had no spin. It passed by those of the host's hops that the potential, corrected by the case's DFT results, put about 0.3 eV or more under their route's top. Hops in which atoms pass from site to site in a ring round the cell were left out. Each relaxed hop was traced from end to end, in steps that move no atom by more than about 1 Å, so a short one may have no points but its ends and its top. No frequencies were calculated. Each energy is a single point on 30 k-points, with a search for lower electronic states, extrapolated from a smearing of 0.15 eV. There the program solves a few k-points and interpolates to the rest, and the search's trials take a coarser mesh. The other methods are such single points on r²SCAN's deciding structures, on 30 k-points, scaled to their own volume of Cu: PBEsol (360 eV, lengths × 0.9964) and RPBE (360 eV, lengths × 1.0269). Lengths, charges and moments are r²SCAN's. A route is a chain of hops that carries Bi on without end, at least partly along the named direction, and its migration barrier is its highest point over that defect's lowest form. A guest and its vacancy or extra atom travel together, within about half the cell's width, so routes on which they part are left out. Each activation energy counts from the lowest state in its own cell, so where the boundary binds the mover it can have a higher one than the crystal and still carry more. An activation energy adds the cost of forming that defect from the lowest state of Bi in the same cell, with the host's atoms taken from or given to the perfect crystal.", "known_errors": "In random cases without a gap, a second search, twice as hard and on another potential, changed the easiest direction's value by 0.03 eV on average (2% of the mean value), and by over 0.1 eV in 4 of 32, and the other direction's by 0.02 eV on average (1% of the mean value), and by over 0.1 eV in 3 of 32. In tests, mostly of metals' grain boundaries, a new search in a cell of about twice the area changed the easiest direction's value by 0.15 eV on average (8% of the mean value), and by over 0.1 eV in 7 of 12, and the other direction's by 0.13 eV on average (6% of the mean value), and by over 0.1 eV in 3 of 11. One ordered boundary or interface at 0 K isn't a real one, which is more disordered and has many routes.", "lab_check": "This sort missed its lab check, of activation energies in metals. Differences between guests in one metal were off by 0.41 eV, or 148% of their measured size. Differences between metals' self-diffusion were off by 0.50 eV, or 54% of their measured size. Most guests' measurements are of the triple product, which includes segregation, and were compared with the route's top over the guest in the perfect crystal. The median of three of our higher-energy boundaries stood for a polycrystal. Each was taken in its easiest direction, though a real polycrystal needs the harder ones too.", "clean_boundary": {"method": "r²SCAN", "crystal": "fcc", "sigma": 11, "disorientation_deg": 50.48, "energy_J_m2": 0.348, "excess_volume_A": 0.14, "work_of_separation_J_m2": 3.36, "roomiest_hole_radius_A": 1.92, "roomiest_hole_radius_in_the_bulk_A": 1.79, "repeat_in_coincidence_cells": 1, "found_by": "A search of 2,376 trials on interatomic potentials, ranked by the learned PET-MAD, varied the grains' slide, the boundary's number of atoms and its repeat, at the crystal's composition. r²SCAN relaxed the lowest candidates, and this is the lowest of those that ended soundly, or the simplest that ties with it."}, "doubts": ["Some of these results are doubtful; see the notes after them."], "in_the_perfect_crystal": [{"defect": "Bi on a site", "searched": {"PET-MAD": {"starts": 5, "forms": 1}, "r²SCAN": {"forms": 1}}, "forms": [{"form": "A", "Bi": {"neighbours_A": {"Cu": [2.66, 2.66, 2.66, 2.67, 2.67, 2.67, 2.67, 2.67, 2.67, 2.67, 2.67, 2.67]}, "next_atom_beyond_those_A": 3.59, "Voronoi_volume_A3": 13.4, "from_the_nearest_Cu_site_A": 0.0, "Bader_charge_e": 0.14}, "over_the_lowest_form_eV": {"r²SCAN": 0.0}}], "lowest_form_over_the_lowest_state_of_Bi_here_eV": {"r²SCAN": 0.0, "PBEsol": 0.0, "RPBE": 0.0}}, {"defect": "Bi in place of Cu, with one Cu vacancy", "searched": {"PET-MAD": {"starts": 20, "forms": 5, "paths": 9}, "r²SCAN": {"forms": 2, "paths": 2, "further_tops_looked_at": 1}}, "forms": [{"form": "A", "Bi": {"neighbours_A": {"Cu": [2.59, 2.59, 2.59, 2.59, 2.67, 2.67, 2.77, 2.77, 2.78, 2.78, 2.85]}, "next_atom_beyond_those_A": 3.34, "Voronoi_volume_A3": 15.1, "from_the_nearest_Cu_site_A": 0.32, "Bader_charge_e": 0.17}, "emptiest_Cu_site_before_it_was_emptied": {"neighbours_A": {"Cu": [2.53, 2.53, 2.53, 2.53, 2.53, 2.53, 2.53, 2.53, 2.53, 2.53, 2.53, 2.53]}, "next_atom_beyond_those_A": 3.58, "Voronoi_volume_A3": 11.4}, "nearest_atom_to_that_site_now_A": 2.21, "Bi_to_that_A": 2.21, "over_the_lowest_form_eV": {"r²SCAN": 0.0}}, {"form": "B", "Bi": {"neighbours_A": {"Cu": [2.65, 2.66, 2.66, 2.66, 2.66, 2.67, 2.67, 2.68, 2.68, 2.68, 2.68, 2.68]}, "next_atom_beyond_those_A": 3.57, "Voronoi_volume_A3": 13.4, "from_the_nearest_Cu_site_A": 0.03, "Bader_charge_e": 0.15}, "emptiest_Cu_site_before_it_was_emptied": {"neighbours_A": {"Cu": [2.53, 2.53, 2.53, 2.53, 2.53, 2.53, 2.53, 2.53, 2.53, 2.53, 2.53, 2.53]}, "next_atom_beyond_those_A": 3.58, "Voronoi_volume_A3": 11.4}, "nearest_atom_to_that_site_now_A": 2.39, "Bi_to_that_A": 4.35, "over_the_lowest_form_eV": {"r²SCAN": 0.59}}], "lowest_form_over_the_lowest_state_of_Bi_here_eV": {"r²SCAN": 0.55, "PBEsol": 0.64, "RPBE": 0.49}, "main_hops": [{"hop": 1, "between_forms": ["A", "A"], "atoms_that_move_A": [["Bi", 1.89]], "Bi_at_the_top": {"neighbours_A": {"Cu": [2.51, 2.51, 2.51, 2.51, 2.84, 2.84, 2.84, 2.85]}, "next_atom_beyond_those_A": 3.33, "Voronoi_volume_A3": 16.3, "Bader_charge_e": 0.26}, "top_over_its_two_ends_eV": {"r²SCAN": [0.31, 0.31]}, "top_over_the_lowest_form_eV": {"r²SCAN": 0.31}}, {"hop": 2, "between_forms": ["A", "B"], "atoms_that_move_A": [["Cu", 2.38]], "Cu_at_the_top": {"neighbours_A": {"Cu": [2.33, 2.34, 2.35, 2.37]}, "next_atom_beyond_those_A": 2.69, "Voronoi_volume_A3": 14.6, "Bader_charge_e": 0.06}, "top_over_its_two_ends_eV": {"r²SCAN": [0.91, 0.33]}, "top_over_the_lowest_form_eV": {"r²SCAN": 0.91}}], "lowest_route_in_any_direction": {"hops_in_a_repeat": 7, "repeat_A": 2.53, "highest_hop": 2, "migration_barrier_eV": {"r²SCAN": 0.91, "PBEsol": 0.92, "RPBE": 0.78}}}, {"defect": "Bi as an interstitial, or on a site beside an interstitial Cu atom", "not_calculated": "The learned potential put this defect's forms, and any routes that it found, over 1 eV above another's."}], "at_the_boundary": [{"defect": "Bi on a site", "searched": {"PET-MAD": {"starts": 21, "forms": 5}, "r²SCAN": {"forms": 2}}, "forms": [{"form": "A", "Bi": {"height_A": 0.0, "neighbours_A": {"Cu": [2.66, 2.66, 2.66, 2.67, 2.7, 2.7, 2.7, 2.7, 2.75, 2.75, 2.75, 2.75]}, "next_atom_beyond_those_A": 3.57, "Voronoi_volume_A3": 14.2, "from_the_nearest_Cu_site_A": 0.06, "Bader_charge_e": 0.14}, "over_the_lowest_form_eV": {"r²SCAN": 0.0}}], "lowest_form_over_the_lowest_state_of_Bi_here_eV": {"r²SCAN": 0.0, "PBEsol": 0.0, "RPBE": 0.02}}, {"defect": "Bi in place of Cu, with one Cu vacancy", "searched": {"PET-MAD": {"starts": 142, "forms": 109, "paths": 242}, "r²SCAN": {"forms": 15, "paths": 12, "further_tops_looked_at": 5}}, "forms": [{"form": "A", "Bi": {"height_A": 0.11, "neighbours_A": {"Cu": [2.54, 2.65, 2.66, 2.82, 2.82, 2.89, 2.89, 3.03, 3.04, 3.15, 3.18, 3.19]}, "next_atom_beyond_those_A": 3.3, "Voronoi_volume_A3": 17.1, "from_the_nearest_Cu_site_A": 1.09, "Bader_charge_e": 0.28}, "emptiest_Cu_site_before_it_was_emptied": {"height_A": 1.19, "neighbours_A": {"Cu": [2.39, 2.49, 2.51, 2.51, 2.51, 2.51, 2.53, 2.53, 2.57, 2.59, 2.59]}, "next_atom_beyond_those_A": 3.48, "Voronoi_volume_A3": 11.8}, "nearest_atom_to_that_site_now_A": 1.31, "Bi_to_that_A": 1.31, "over_the_lowest_form_eV": {"r²SCAN": 0.0}}, {"form": "B", "Bi": {"height_A": 0.96, "neighbours_A": {"Cu": [2.5, 2.6, 2.6, 2.66, 2.74, 2.74, 2.82, 2.83, 2.9, 2.95, 2.97, 3.19]}, "next_atom_beyond_those_A": 3.44, "Voronoi_volume_A3": 15.9, "from_the_nearest_Cu_site_A": 0.52, "Bader_charge_e": 0.18}, "emptiest_Cu_site_before_it_was_emptied": {"height_A": 0.0, "neighbours_A": {"Cu": [2.53, 2.53, 2.57, 2.57, 2.57, 2.57, 2.57, 2.57, 2.59, 2.59, 2.59, 2.59]}, "next_atom_beyond_those_A": 3.6, "Voronoi_volume_A3": 12.1}, "nearest_atom_to_that_site_now_A": 2.12, "Bi_to_that_A": 2.12, "over_the_lowest_form_eV": {"r²SCAN": 0.77}}, {"form": "C", "Bi": {"height_A": 1.07, "neighbours_A": {"Cu": [2.52, 2.64, 2.66, 2.66, 2.69, 2.69, 2.69, 2.7, 2.71, 2.75, 2.77]}, "next_atom_beyond_those_A": 3.48, "Voronoi_volume_A3": 14.2, "from_the_nearest_Cu_site_A": 0.21, "Bader_charge_e": 0.12}, "emptiest_Cu_site_before_it_was_emptied": {"height_A": 1.19, "neighbours_A": {"Cu": [2.39, 2.49, 2.51, 2.51, 2.51, 2.51, 2.53, 2.53, 2.57, 2.59, 2.59]}, "next_atom_beyond_those_A": 3.48, "Voronoi_volume_A3": 11.8}, "nearest_atom_to_that_site_now_A": 2.2, "Bi_to_that_A": 3.28, "over_the_lowest_form_eV": {"r²SCAN": 1.03}}], "lowest_form_over_the_lowest_state_of_Bi_here_eV": {"RPBE": 0.0}, "main_hops": [{"hop": 1, "between_forms": ["A", "C"], "atoms_that_move_A": [["Cu", 2.66], ["Bi", 1.19]], "Bi_at_the_top": {"height_A": 1.01, "neighbours_A": {"Cu": [2.52, 2.63, 2.66, 2.69, 2.69, 2.7, 2.72, 2.72, 2.73, 2.77, 2.81]}, "next_atom_beyond_those_A": 3.19, "Voronoi_volume_A3": 14.3, "Bader_charge_e": 0.14}, "top_over_its_two_ends_eV": {"r²SCAN": [1.21, 0.18]}, "top_over_the_lowest_form_eV": {"r²SCAN": 1.21}}, {"hop": 2, "between_forms": ["A", "B"], "atoms_that_move_A": [["Cu", 3.07], ["Bi", 1.2]], "Bi_at_the_top": {"height_A": 1.0, "neighbours_A": {"Cu": [2.49, 2.63, 2.66, 2.67, 2.67, 2.69, 2.69, 2.72, 2.77, 2.83, 3.0]}, "next_atom_beyond_those_A": 3.36, "Voronoi_volume_A3": 14.6, "Bader_charge_e": 0.12}, "top_over_its_two_ends_eV": {"r²SCAN": [1.54, 0.77]}, "top_over_the_lowest_form_eV": {"r²SCAN": 1.54}}], "lowest_route_along_[1-10]": {"hops_in_a_repeat": 4, "repeat_A": {"[1-10]": 2.53, "[33-2]": 0.0}, "highest_hop": 1, "migration_barrier_eV": {"r²SCAN": 1.21, "PBEsol": 1.31, "RPBE": 1.09}}, "lowest_route_along_[33-2]": {"hops_in_a_repeat": 14, "repeat_A": {"[1-10]": 1.26, "[33-2]": 4.19}, "highest_hop": 2, "migration_barrier_eV": {"r²SCAN": 1.54, "PBEsol": 1.68, "RPBE": 1.39}}}, {"defect": "Bi as an interstitial, or on a site beside an interstitial Cu atom", "not_calculated": "The learned potential put this defect's forms, and any routes that it found, over 1 eV above another's."}], "result": {"in the perfect crystal": {"carried_in_r²SCAN_by": "Bi in place of Cu, with one Cu vacancy", "activation_energy_eV": {"r²SCAN": 1.46, "PBEsol": 1.56, "RPBE": 1.26}}, "along [1-10]": {"carried_in_r²SCAN_by": "Bi in place of Cu, with one Cu vacancy", "activation_energy_eV": {"r²SCAN": 1.26, "PBEsol": 1.35, "RPBE": 1.09}}, "along [33-2]": {"carried_in_r²SCAN_by": "Bi in place of Cu, with one Cu vacancy", "activation_energy_eV": {"r²SCAN": 1.58, "PBEsol": 1.73, "RPBE": 1.39}}, "segregation_energy_eV_negative_if_bound": {"r²SCAN": -0.59, "PBEsol": -0.6, "RPBE": -0.5}, "easiest_top_over_the_lowest_state_in_the_perfect_crystal_eV": {"r²SCAN": 0.67, "PBEsol": 0.75, "RPBE": 0.6}, "easiest_direction_less_the_perfect_crystal_eV": {"r²SCAN": -0.2, "PBEsol": -0.21, "RPBE": -0.17}, "agreement": "The methods agree on the sign. In r²SCAN, PBEsol and RPBE the activation energy is lower along the boundary. They span 0.04 eV, or 19% of the largest.", "with_the_segregation_energy_counted": {"about": "That difference plus the segregation energy is the change in the activation energy of the flux of Bi, while it's dilute and in equilibrium with the perfect crystal. A strongly bound one soon fills its sites, and then gains less.", "easiest_direction_less_the_perfect_crystal_eV": {"r²SCAN": -0.79, "PBEsol": -0.81, "RPBE": -0.67}, "agreement": "The methods agree on the sign. In r²SCAN, PBEsol and RPBE that flux has a lower activation energy along the boundary. They span 0.14 eV, or 17% of the largest."}, "log10_rates": {"about": "The common logarithm of (kT/h) exp(−E/kT), per second, with that activation energy as E. The prefactor is assumed, and entropies and correlation are left out, so it may be off by a few powers of ten.", "at_100_C": {"easiest direction": {"r²SCAN": -4.1, "PBEsol": -5.3, "RPBE": -1.8, "spread": 3.5}, "perfect crystal": {"r²SCAN": -6.8, "PBEsol": -8.2, "RPBE": -4.1, "spread": 4.1}}, "at_400_C": {"easiest direction": {"r²SCAN": 3.7, "PBEsol": 3.0, "RPBE": 5.0, "spread": 2.0}, "perfect crystal": {"r²SCAN": 2.2, "PBEsol": 1.5, "RPBE": 3.7, "spread": 2.2}}}}, "structures": {"of": "Bi in place of Cu, with one Cu vacancy, at the boundary, relaxed in r²SCAN", "cell_A": [[5.0567, -8.3857, 0.0], [5.0567, 8.3857, 0.0], [0.0, 0.0, 24.0057]], "boundary_at_z_A": 12.0, "symbols": "Cu Cu Cu Cu Cu Cu Cu Cu Cu Cu Cu Cu Cu Cu Cu Cu Cu Cu Cu Cu Cu Cu Cu Cu Cu Cu Cu Cu Cu Cu Cu Cu Cu Cu Cu Cu Cu Cu Cu Cu Cu Cu Cu Cu Cu Cu Cu Cu Cu Cu Cu Cu Cu Cu Cu Cu Cu Cu Cu Cu Cu Cu Cu Cu Cu Cu Cu Cu Cu Cu Cu Cu Cu Cu Cu Cu Cu Cu Cu Cu Cu Cu Cu Cu Cu Cu Cu Cu Cu Cu Cu Cu Cu Cu Cu Cu Cu Cu Cu Cu Cu Cu Cu Cu Cu Cu Cu Cu Cu Cu Cu Cu Cu Cu Cu Cu Cu Cu Cu Cu Cu Cu Cu Cu Cu Cu Cu Cu Cu Cu Cu Cu Cu Cu Cu Cu Cu Cu Cu Cu Cu Cu Cu Cu Cu Cu Cu Cu Cu Cu Cu Cu Cu Cu Cu Cu Cu Cu Cu Cu Cu Cu Cu Cu Cu Cu Cu Cu Cu Cu Cu Cu Cu Cu Bi", "lowest_form_A": [[3.16, 2.12, 0.0], [1.9, 0.2, 1.2], [1.9, 0.2, 22.81], [5.69, 2.12, 0.0], [4.42, 0.2, 1.2], [4.42, 0.2, 22.81], [6.95, 6.31, 0.0], [5.69, 4.39, 1.2], [5.69, 4.39, 22.81], [6.95, -2.08, 0.0], [5.69, -4.0, 1.2], [5.69, -4.0, 22.81], [8.22, 2.12, 0.0], [6.95, 0.2, 1.2], [6.95, 0.2, 22.81], [9.48, 6.31, 0.0], [8.22, 4.39, 1.2], [8.22, 4.39, 22.81], [9.48, -2.08, 0.0], [8.22, -4.0, 1.2], [8.22, -4.0, 22.81], [10.75, 2.12, 0.0], [9.48, 0.2, 1.2], [9.48, 0.2, 22.81], [1.9, 2.47, 2.2], [0.64, 0.57, 3.33], [3.16, 2.86, 4.38], [1.9, 0.96, 5.47], [1.91, 3.25, 6.55], [0.65, 1.35, 7.63], [3.16, 3.63, 8.7], [1.91, 1.72, 9.82], [0.52, 1.84, 12.01], [1.92, 1.73, 14.18], [3.16, 3.63, 15.3], [0.65, 1.34, 16.38], [1.91, 3.24, 17.46], [1.9, 0.95, 18.53], [3.16, 2.85, 19.63], [0.64, 0.57, 20.68], [1.9, 2.47, 21.8], [4.42, 2.47, 2.2], [3.16, 0.57, 3.33], [5.69, 2.85, 4.37], [4.43, 0.96, 5.47], [4.43, 3.24, 6.53], [3.17, 1.35, 7.63], [5.7, 3.62, 8.65], [4.43, 1.72, 9.76], [4.5, 3.97, 10.78], [3.31, 1.84, 12.01], [4.48, 3.97, 13.21], [4.43, 1.72, 14.25], [5.7, 3.62, 15.35], [3.17, 1.34, 16.38], [4.43, 3.24, 17.48], [4.43, 0.95, 18.54], [5.69, 2.85, 19.64], [3.16, 0.57, 20.68], [4.42, 2.47, 21.8], [5.69, 6.66, 2.2], [4.43, 4.76, 3.32], [6.96, 7.04, 4.37], [5.69, 5.15, 5.47], [5.7, 7.43, 6.52], [4.43, 5.53, 7.63], [6.97, 7.81, 8.65], [5.71, 5.9, 9.78], [5.72, 8.13, 10.79], [4.46, 6.27, 12.0], [5.73, 8.12, 13.22], [5.7, 5.89, 14.22], [6.97, 7.8, 15.35], [4.43, 5.52, 16.38], [5.7, 7.43, 17.49], [5.69, 5.14, 18.54], [6.96, 7.04, 19.64], [4.43, 4.76, 20.68], [5.69, 6.66, 21.8], [5.69, -1.72, 2.2], [4.43, -3.62, 3.32], [6.96, -1.34, 4.37], [5.7, -3.24, 5.47], [5.7, -0.95, 6.52], [4.45, -2.86, 7.63], [6.97, -0.57, 8.69], [5.71, -2.47, 9.82], [5.66, -0.13, 10.79], [4.43, -2.11, 12.0], [5.66, -0.13, 13.22], [5.71, -2.48, 14.19], [6.97, -0.58, 15.32], [4.45, -2.86, 16.38], [5.7, -0.96, 17.48], [5.7, -3.24, 18.54], [6.96, -1.34, 19.64], [4.43, -3.62, 20.68], [5.69, -1.72, 21.8], [6.96, 2.47, 2.2], [5.69, 0.57, 3.32], [8.23, 2.85, 4.37], [6.96, 0.95, 5.46], [6.96, 3.24, 6.51], [5.7, 1.33, 7.61], [8.23, 3.62, 8.65], [6.97, 1.74, 9.78], [6.97, 4.0, 10.8], [5.74, 2.09, 12.0], [6.97, 3.99, 13.2], [6.97, 1.73, 14.23], [8.23, 3.62, 15.35], [5.7, 1.33, 16.39], [6.96, 3.23, 17.49], [6.96, 0.95, 18.55], [8.22, 2.85, 19.64], [5.69, 0.57, 20.68], [6.95, 2.47, 21.8], [8.22, 6.66, 2.2], [6.96, 4.76, 3.33], [9.49, 7.05, 4.37], [8.23, 5.15, 5.47], [8.23, 7.43, 6.52], [6.97, 5.53, 7.61], [9.5, 7.81, 8.66], [8.23, 5.9, 9.78], [8.22, 8.13, 10.79], [6.97, 6.23, 12.0], [8.22, 8.13, 13.22], [8.23, 5.89, 14.23], [9.49, 7.8, 15.35], [6.97, 5.53, 16.39], [8.23, 7.43, 17.48], [8.23, 5.14, 18.54], [9.49, 7.04, 19.64], [6.96, 4.76, 20.68], [8.22, 6.66, 21.8], [8.22, -1.72, 2.2], [6.96, -3.62, 3.32], [9.49, -1.34, 4.37], [8.22, -3.24, 5.47], [8.22, -0.95, 6.52], [6.97, -2.85, 7.64], [9.5, -0.58, 8.66], [8.23, -2.47, 9.82], [8.28, -0.13, 10.79], [6.97, -1.76, 12.02], [8.29, -0.13, 13.22], [8.23, -2.48, 14.18], [9.5, -0.58, 15.35], [6.97, -2.85, 16.37], [8.22, -0.96, 17.48], [8.22, -3.24, 18.54], [9.49, -1.34, 19.64], [6.96, -3.62, 20.68], [8.22, -1.72, 21.8], [9.48, 2.47, 2.2], [8.22, 0.57, 3.32], [10.76, 2.86, 4.38], [9.49, 0.96, 5.47], [9.5, 3.24, 6.53], [8.23, 1.33, 7.61], [10.78, 3.63, 8.71], [9.51, 1.72, 9.76], [9.43, 3.97, 10.79], [8.2, 2.09, 12.01], [9.46, 3.97, 13.22], [9.51, 1.72, 14.25], [10.78, 3.63, 15.3], [8.23, 1.33, 16.39], [9.5, 3.23, 17.48], [9.49, 0.95, 18.54], [10.75, 2.85, 19.63], [8.22, 0.57, 20.68], [9.48, 2.47, 21.8], [1.91, 4.1, 11.89]], "top_of_the_easiest_route_A": [[3.16, 2.12, 0.0], [1.9, 0.2, 1.2], [1.9, 0.2, 22.81], [5.69, 2.12, 0.0], [4.42, 0.2, 1.2], [4.42, 0.2, 22.81], [6.95, 6.31, 0.0], [5.69, 4.39, 1.2], [5.69, 4.39, 22.81], [6.95, -2.08, 0.0], [5.69, -4.0, 1.2], [5.69, -4.0, 22.81], [8.22, 2.12, 0.0], [6.95, 0.2, 1.2], [6.95, 0.2, 22.81], [9.48, 6.31, 0.0], [8.22, 4.39, 1.2], [8.22, 4.39, 22.81], [9.48, -2.08, 0.0], [8.22, -4.0, 1.2], [8.22, -4.0, 22.81], [10.75, 2.12, 0.0], [9.48, 0.2, 1.2], [9.48, 0.2, 22.81], [1.9, 2.47, 2.2], [0.65, 0.57, 3.32], [3.19, 2.85, 4.35], [1.93, 0.95, 5.45], [1.92, 3.23, 6.48], [0.69, 1.34, 7.61], [3.27, 3.62, 8.49], [1.94, 1.7, 9.78], [0.55, 1.86, 11.95], [1.9, 1.61, 14.27], [3.17, 3.62, 15.35], [0.62, 1.34, 16.42], [1.89, 3.25, 17.5], [1.89, 0.96, 18.56], [3.15, 2.86, 19.64], [0.62, 0.57, 20.69], [1.89, 2.47, 21.81], [4.44, 2.47, 2.19], [3.18, 0.57, 3.32], [5.73, 2.85, 4.35], [4.46, 0.95, 5.45], [4.5, 3.23, 6.46], [3.2, 1.32, 7.6], [5.74, 3.63, 8.68], [4.43, 1.81, 9.81], [2.69, 3.9, 10.68], [3.23, 1.85, 12.01], [4.47, 3.98, 13.01], [4.43, 1.73, 14.2], [5.65, 3.63, 15.33], [3.16, 1.35, 16.41], [4.42, 3.26, 17.49], [4.42, 0.96, 18.55], [5.68, 2.86, 19.65], [3.16, 0.57, 20.69], [4.42, 2.47, 21.81], [5.7, 6.66, 2.2], [4.44, 4.76, 3.32], [6.98, 7.04, 4.36], [5.74, 5.15, 5.45], [5.74, 7.44, 6.5], [4.5, 5.54, 7.58], [7.0, 7.79, 8.65], [5.73, 5.86, 9.78], [5.75, 8.11, 10.77], [4.45, 6.27, 11.95], [5.71, 8.12, 13.2], [5.65, 5.88, 14.21], [6.94, 7.79, 15.37], [4.4, 5.55, 16.4], [5.68, 7.44, 17.51], [5.67, 5.16, 18.56], [6.94, 7.05, 19.66], [4.41, 4.77, 20.69], [5.68, 6.67, 21.81], [5.7, -1.72, 2.2], [4.44, -3.62, 3.32], [6.98, -1.34, 4.37], [5.72, -3.24, 5.46], [5.72, -0.95, 6.52], [4.49, -2.87, 7.64], [6.99, -0.56, 8.65], [5.78, -2.5, 9.8], [5.7, -0.16, 10.77], [4.46, -2.11, 11.99], [5.69, -0.16, 13.18], [5.59, -2.37, 14.27], [6.95, -0.54, 15.33], [4.39, -2.83, 16.41], [5.68, -0.94, 17.48], [5.68, -3.23, 18.54], [6.94, -1.33, 19.64], [4.42, -3.62, 20.69], [5.68, -1.72, 21.81], [6.97, 2.47, 2.19], [5.71, 0.57, 3.32], [8.24, 2.85, 4.37], [6.98, 0.96, 5.47], [7.0, 3.24, 6.52], [5.71, 1.35, 7.63], [8.28, 3.62, 8.68], [6.97, 1.73, 9.77], [6.98, 3.98, 10.81], [5.72, 2.06, 11.97], [6.87, 3.98, 13.2], [6.96, 1.74, 14.21], [8.17, 3.63, 15.38], [5.69, 1.36, 16.39], [6.93, 3.25, 17.5], [6.95, 0.96, 18.55], [8.2, 2.86, 19.65], [5.68, 0.58, 20.69], [6.95, 2.47, 21.81], [8.23, 6.66, 2.19], [6.98, 4.76, 3.32], [9.51, 7.04, 4.36], [8.26, 5.14, 5.47], [8.26, 7.42, 6.52], [7.01, 5.52, 7.62], [9.52, 7.81, 8.67], [8.28, 5.88, 9.8], [8.25, 8.13, 10.78], [6.98, 6.21, 12.0], [8.23, 8.11, 13.22], [8.15, 5.9, 14.26], [9.46, 7.86, 15.36], [6.91, 5.53, 16.42], [8.2, 7.44, 17.51], [8.2, 5.16, 18.56], [9.48, 7.05, 19.64], [6.94, 4.77, 20.69], [8.21, 6.67, 21.81], [8.23, -1.72, 2.2], [6.97, -3.62, 3.32], [9.51, -1.34, 4.36], [8.25, -3.24, 5.46], [8.26, -0.95, 6.51], [7.0, -2.85, 7.6], [9.55, -0.56, 8.63], [8.31, -2.41, 9.71], [8.29, -0.16, 10.77], [7.01, -1.93, 11.91], [8.24, -0.16, 13.19], [8.25, -2.41, 14.22], [9.49, -0.55, 15.35], [6.94, -2.83, 16.39], [8.21, -0.94, 17.49], [8.2, -3.22, 18.55], [9.47, -1.33, 19.65], [6.94, -3.62, 20.68], [8.21, -1.72, 21.81], [9.49, 2.47, 2.2], [8.23, 0.57, 3.32], [10.76, 2.85, 4.36], [9.51, 0.96, 5.46], [9.53, 3.24, 6.54], [8.25, 1.34, 7.61], [10.86, 3.62, 8.71], [9.53, 1.71, 9.75], [9.56, 3.96, 10.8], [8.2, 2.07, 11.97], [9.24, 3.99, 13.2], [9.48, 1.72, 14.22], [10.68, 3.62, 15.41], [8.21, 1.36, 16.4], [9.46, 3.25, 17.52], [9.47, 0.96, 18.56], [10.74, 2.86, 19.65], [8.21, 0.57, 20.69], [9.48, 2.47, 21.81], [1.75, 4.01, 13.01]]}, "notes_on_the_results": {"doubts": ["For Bi in place of Cu, with one Cu vacancy, at the boundary: in this narrow cell it can travel through its periodic image, by a closed row of displaced atoms or by leaving a part of itself behind, which is no lone defect's route. Such forms, and the hops whose proposed paths do so, were set aside. "]}, "run_times": ["search for forms and paths on the learned potential PET-MAD, 16 runs (107 to 176 atoms): 2 to 3,515 s each on 8 vCPUs (AMD EPYC, Intel Xeon).", "search for forms and paths on the learned potential PET-MAD, 3 runs (175 to 177 atoms): 660 to 3,189 s each on 16 vCPUs (AMD EPYC, Intel Xeon).", "force constants on the learned potential PET-MAD, from which DFT's optimiser starts, 13 runs (175 to 176 atoms): 55 to 400 s each on 8 vCPUs (AMD EPYC, Intel Xeon).", "r²SCAN relaxations of forms, paths and saddles in the DFT code, 16 runs (175 to 176 atoms): 12 to 57 s each on one H100.", "r²SCAN single point, with a search for lower electronic states, in the DFT code, 6 runs (175 to 176 atoms): 56 to 68 s each on one H100.", "PBEsol stresses of the perfect crystal, for its lattice, in the DFT code (1 atoms): 4 s on 16 vCPUs (AMD EPYC).", "PBEsol single point, with a search for lower electronic states, in the DFT code, 4 runs (175 to 176 atoms): 25 to 26 s each on one H100.", "RPBE stresses of the perfect crystal, for its lattice, in the DFT code (1 atoms): 5 s on 16 vCPUs (AMD EPYC).", "RPBE single point, with a search for lower electronic states, in the DFT code, 4 runs (175 to 176 atoms): 26 to 32 s each on one H100.", "r²SCAN single point, with a search for lower electronic states, in the DFT code, 7 runs (107 to 176 atoms): 341 to 789 s each on 16 vCPUs (AMD EPYC).", "PBEsol single point, with a search for lower electronic states, in the DFT code (176 atoms): 521 s on 16 vCPUs (AMD EPYC).", "RPBE single point, with a search for lower electronic states, in the DFT code (176 atoms): 469 s on 16 vCPUs (AMD EPYC).", "r²SCAN relaxations of forms, paths and saddles in the DFT code, 5 runs (107 to 108 atoms): 104 to 259 s each on 8 vCPUs (AMD EPYC).", "PBEsol single point, with a search for lower electronic states, in the DFT code, 4 runs (107 to 108 atoms): 309 to 515 s each on 8 vCPUs (AMD EPYC).", "RPBE single point, with a search for lower electronic states, in the DFT code, 4 runs (107 to 108 atoms): 333 to 407 s each on 8 vCPUs (AMD EPYC)."]}